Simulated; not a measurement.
{"formula": "Ba2ZnWO6", "space_group": "Fm-3m", "property": "the band gap in LAK, TASK, mTASK or HLE17, semilocal stand-ins for a hybrid", "method": {"name": "a meta-GGA made for gaps, starting from the crystal as relaxed in r²SCAN", "program": "VASP 6.6.1", "settings": {"functional": "mTASK"}, "run_in": "mTASK", "in_general": "Each meta-GGA is self-consistent on the ground state's structure and magnetic order, without spin–orbit coupling. In our tests against measured gaps, mean errors for s–p semiconductors and wide-gap insulators were: TASK +0.1 and −0.5 eV, mTASK +0.4 and +0.5, LAK −0.2 and −2.4, HLE17 −0.3 and −1.7, and r²SCAN −0.6 and −2.5. All were low for oxides with empty d shells, and TASK averaged −0.7 in oxides and fluorides. VASP gives the levels, and our own scripts find the band edges. Any check in GPAW calls Libxc through a wrapper of our own for LAK and HLE17, and makes some of its PAW files afresh."}, "values": {"band_gap_in_mTASK_in_eV": 3.98, "excess_of_the_least_direct_gap_over_the_band_gap_in_mTASK_in_eV": 0.22}, "structure": {"cell": {"a": 8.126}, "sites": [["Ba", "8c", 0.25, 0.25, 0.25], ["Zn", "4a", 0, 0, 0], ["W", "4b", 0.5, 0.5, 0.5], ["O", "24e", 0.2627, 0, 0]], "relaxed_in": "r²SCAN", "starting_structure": "a calculated one from the Materials Project"}, "notes_on_the_results": {"notes": ["Band gap in mTASK, by VASP, on the structure that r²SCAN gave: 3.98 eV, indirect, from a point near k = (0.44, 0.44, 0.1) to X. The least direct gap is 4.20 eV, at X. Here k is in the reciprocal axes of the conventional cell.", "Band gap in r²SCAN itself, by our DFT code in the ground state: 3.43 eV, indirect, from a point near k = (0.44, 0.44, 0.05) to X."]}, "run_times": {"this_calculation": ["VASP, mTASK ground state and band-edge search (10 atoms, 4×4×4 k-mesh): 2.4 min on 16 vCPUs (AMD EPYC)."]}}